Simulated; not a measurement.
{"formula": "Rb4SiO4", "space_group": "C2/c", "property": "refractive index and optical absorption", "method": {"name": "r²SCAN by independent particles, moved to HSE06's gap, without excitons, local fields, phonons or spin–orbit coupling", "program": "dft", "known_error": "In our tests on 54 crystals with direct gaps over 1.2 eV, it missed the refractive index measured below the gap by 3% on average, while Abbe numbers were about a quarter too high, and absorption near the edge was often only half the measured."}, "notes": ["The remaining notes are on the crystal's structure and ground state.", "The gap in r²SCAN is typically 20 to 30% too narrow, by our tests."], "values": {"refractive_index_at_long_wavelengths": 1.62, "electronic_permittivity": 2.63, "refractive_index_at_589_nm": 1.64, "birefringence_at_long_wavelengths": 0.002, "birefringence_at_589_nm": 0.002, "abbe_number": 46, "onset_of_direct_absorption_at_1_per_μm_eV": 5.19, "onset_above_band_gap_eV": 1.05, "onset_of_direct_absorption_at_10_per_μm_eV": 5.63, "direct_absorption_at_589_nm_per_μm": 0, "efficiency_of_an_ideal_solar_cell_0.5_μm_thick_by_direct_absorption_percent": 0.0}, "structure": {"cell": {"a": 6.74, "b": 12.029, "c": 9.265, "beta": 106.03}, "sites": [["Rb", "8f", 0.1271, 0.1119, 0.4501], ["Rb", "8f", 0.2041, 0.3615, 0.1358], ["Si", "4e", 0, 0.6338, 0.25], ["O", "8f", 0.0597, 0.2832, 0.6254], ["O", "8f", 0.2014, 0.4445, 0.8326]], "relaxed_in": "r²SCAN", "starting_structure": "a calculated one from the Alexandria database"}, "ground_state": {"method": "r²SCAN", "program": "dft", "energy_above_hull_meV_per_atom": 0, "magnetic_order": "none"}, "notes_on_the_results": {"notes": ["Every transition is moved up by 0.93 eV, which makes the least direct gap 4.21 eV, as in HSE06. The band gap in HSE06 is 4.15 eV, and without phonons nothing is absorbed between the two.", "The transition across r²SCAN's least direct gap, at Γ, is forbidden or nearly so: its Kane energy 2|p|²/m is under 0.01 eV. The first transition at that point whose mean Kane energy is 1 eV or more lies 0.97 eV higher.", "Direct absorption that is under 1 per μm, but can still matter in a thick piece, begins at the least direct gap of 4.21 eV.", "Some polarisation reaches 1 per μm at 5.17 eV, and at 5.30 eV all of them do, a spread of 0.13 eV. The first polarisation lies at 23° from c and the last at 36° from a, 87° apart.", "Up to 11 eV, the mean ε₂, smoothed by 0.1 eV, has peaks of 2.0 at 8.6 eV and 2.0 at 9.7 eV.", "The onsets share the error of HSE06's gap. In our tests on crystals other than halides to which it gave 4 to 6 eV, HSE06 missed 14 measured band gaps by 0.4 eV on average, nearly always too narrow, and 28 edges of absorption by as much, either way."]}, "run_times": {"this_property": ["HSE06 single point with band energies (18 atoms, 18 k-points, bands at 5 k-points): 16 s on 16 vCPUs (AMD EPYC).", "r²SCAN single point with independent-particle optics (18 atoms, 45 k-points, 134 bands, k·p interpolation between the k-points): 50 s on 4 vCPUs (AMD EPYC).", "r²SCAN single point with independent-particle optics (18 atoms, 45 k-points, 1 k-point for the optics, 33 empty bands): 18 s on 4 vCPUs (AMD EPYC).", "Together these used 8.8 vCPU-minutes."]}}